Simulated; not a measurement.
{"formula": "Rb2Sn(PO4)2", "space_group": "P-3", "property": "band gap under pressure", "method": {"name": "r²SCAN, from cells of slightly less and more volume with the shape and atoms relaxed, at 0 K", "program": "dft", "known_error": "In our tests of r²SCAN on nine mostly stiff crystals without moments, the gap's dE/d ln V was on average 1.0 eV from the measured one and its dE/dP 7 meV per GPa, though a soft crystal's error per GPa can be many times that."}, "notes": ["The slopes leave out spin–orbit coupling, which can change them.", "The remaining notes are on the crystal's structure and ground state.", "The gap in r²SCAN is typically 20 to 30% too narrow, by our tests."], "values": {"gap_slope_with_pressure_meV_per_GPa": 118, "gap_slope_with_log_volume_eV": -5.51, "least_direct_gap_slope_with_log_volume_eV": -5.45, "hydrostatic_bulk_modulus_GPa": 46.8}, "structure": {"cell": {"a": 5.064, "c": 9.452}, "sites": [["Rb", "2d", "1/3", "2/3", 0.3574], ["Sn", "1a", 0, 0, 0], ["P", "2d", "1/3", "2/3", 0.82], ["O", "2d", "1/3", "2/3", 0.6594], ["O", "6g", 0.0715, 0.3566, 0.8733]], "relaxed_in": "r²SCAN", "starting_structure": "a calculated one from the Open Quantum Materials Database"}, "ground_state": {"method": "r²SCAN", "program": "dft", "energy_above_hull_meV_per_atom": 0, "band_gap_eV": 4.74, "band_gap_with_spin_orbit_eV": 4.73, "magnetic_order": "none"}, "notes_on_the_results": {"notes": ["With 2% less and more volume (steps of 0.02 in ln V), and the shape and atoms relaxed, the pressure changes by +0.99 and −0.89 GPa, which is a bulk modulus of 46.8 GPa. Each 1% of volume changes a by 0.38% and c by 0.24%.", "The r²SCAN gap changes by +110 meV when squeezed and by −110 meV when stretched, so dE/d ln V is −5.51 eV and dE/dP is 117.7 meV per GPa.", "The least direct gap changes by +109 meV when squeezed and by −109 meV when stretched, so its dE/d ln V is −5.45 eV and its dE/dP is 116.5 meV per GPa."]}, "run_times": {"this_property": ["r²SCAN relaxation in a fixed cell, 7 runs (13 atoms, 243 k-points): from 10 s (2 steps) to 31 s (4 steps) on 16 vCPUs (Intel Xeon), summing to 2.5 min.", "r²SCAN single point with band energies, 3 runs (13 atoms, 48 k-points, bands at 39 k-points): 18 to 22 s each on 4 vCPUs (Intel Xeon), summing to 59 s.", "Together these used 45 vCPU-minutes."]}}